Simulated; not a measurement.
{"formula": "BaNb2O6", "space_group": "Pbam", "property": "lattice thermal conductivity", "of": {"temperature_K": 600}, "method": {"name": "the phonons' Boltzmann equation with three-phonon, four-phonon and isotope scattering, and wave-like tunnelling between branches, on forces from r²SCAN", "program": "The DFT code, phono3py 4.13 and FourPhonon 1.3, with our own scripts for the force constants", "known_error": "In our tests near 300 K, some in PBEsol, crystals that were too anharmonic for this method or had imaginary modes came out at 0.3 to 4 times the measured value."}, "notes": ["Wavevectors q are in the reciprocal axes of the conventional cell.", "The remaining notes are on the crystal's structure and ground state.", "A measured crystal that otherwise matches it is reported with a distortion to a lower symmetry, which the calculated one lacks.", "In a wide-gap oxide of Ti, V, Nb, Ta, Mo or W, the gap in r²SCAN is typically 0 to 15% below the measured edge of absorption, by our tests."], "caution": "Some of these results are doubtful; see the notes after them.", "structure": {"cell": {"a": 6.13, "b": 10.47, "c": 3.897}, "sites": [["Ba", "2a", 0, 0, 0], ["Nb", "4h", 0.0447, 0.3483, 0.5], ["O", "4g", 0.0925, 0.3483, 0], ["O", "4h", 0.1136, 0.8048, 0.5], ["O", "4h", 0.1955, 0.5397, 0.5]], "relaxed_in": "r²SCAN", "starting_structure": "a measured one from the Crystallography Open Database"}, "values": {"conductivity_W_per_m_K": null}, "ground_state": {"method": "r²SCAN", "program": "dft", "energy_above_hull_meV_per_atom": 0, "magnetic_order": "none"}, "notes_on_the_results": {"notes": ["The conductivity isn't settled, since at 600 K the calculated widths of its phonons are on average 8.7% of their frequencies, and we trust this perturbation theory only up to 8%. The fitted force constants give no imaginary phonon.", "The solution itself came to 2.27 W/(m K), as a mean over directions. That and the figures below may be far off, and count as no values. In our tests, crystals that were too anharmonic mostly came out at 0.4 to 0.9 times their measured conductivities, but CuI at 4 times. The force constants were fitted to the forces in 78 randomly displaced supercells, with Born charges found by perturbation theory with r²SCAN.", "By direction, the solution came to 1.47 W/(m K) along a, 1.28 along b and 4.06 along c.", "The heat capacity is 2.77 MJ/(m³ K). In displacements as large as classical thermal motion's, the cubic forces are 20% of the harmonic ones. The strongest bonds set that figure, which says little of a loosely held atom. Over all the modes, most of which carry little heat, the phonons' widths are on average 8.7% of their frequencies. Four-phonon collisions make 15% of the scattering of those that carry the heat.", "Half of the heat is carried by phonons below 114 cm⁻¹, and nine tenths below 416, in a spectrum that reaches 876. Half is carried by free paths of over 2.1 nm, in modes that hold 3.3% of the heat capacity. Half is carried by phonons that are faster than 3.0 km/s, and half by those that live longer than 0.45 ps. These medians follow whichever modes still carry the heat, so more scattering can raise them. Those figures are of the mean over directions. In the worst one, half of the heat is carried by modes that hold 0.67% of the heat capacity, and the carriers' median speed that way is 1.8 km/s and their median lifetime 1.3 ps. In the best, those are 2.3%, 3.7 km/s and 0.34 ps.", "By frequency, in steps of 100 cm⁻¹ from zero, the shares of the heat are 38, 34, 9, 7, 3 and 3%, with 4% above 600. By branch, counted from the lowest at each wavevector, the first 6 carry 14, 11, 7, 3, 2 and 2%, and the other 48 together 62%.", "These are the 8 modes with the largest shares of the heat on this mesh of 385 wavevectors, each with its number of equivalent wavevectors, its frequency, speed and lifetime, and their joint share: branch 1 at q = (0, 1/5, 0), ×2, 19 cm⁻¹, 3.0 km/s, 22 ps, 2.0%; branch 2 at q = (1/7, 0, 0), ×2, 29 cm⁻¹, 3.5 km/s, 12 ps, 2.0%; branch 2 at q = (0, 1/5, 1/11), ×4, 35 cm⁻¹, 3.5 km/s, 7.3 ps, 1.9%; branch 3 at q = (1/7, 0, 0), ×2, 45 cm⁻¹, 5.5 km/s, 4.7 ps, 1.9%; branch 1 at q = (1/7, 0, 0), ×2, 24 cm⁻¹, 2.9 km/s, 17 ps, 1.8%; branch 2 at q = (0, 1/5, 0), ×2, 20 cm⁻¹, 2.9 km/s, 19 ps, 1.6%; branch 2 at q = (0, 0, 1/11), ×2, 29 cm⁻¹, 3.8 km/s, 8.8 ps, 1.6%; branch 1 at q = (0, 0, 1/11), ×2, 25 cm⁻¹, 2.8 km/s, 16 ps, 1.6%. The modes nearest Γ also stand for the longer waves that the mesh misses, so their shares, and those of the lowest frequencies, depend on the mesh.", "It would be 13% higher without four-phonon scattering, the same with one isotope of each element, and 4% lower by relaxation times, which treat every collision as resisting the flow. Tunnelling between modes gives 37% of it, or 0.84 W/(m K), which is left out of the shares of the heat above. Tunnelling isn't calculated again for any figure in grains, with one isotope or without four-phonon scattering. Our own correction for the longest sound waves, which phono3py's mesh samples poorly, gives 6% of the conductivity. In grains of 100 nm, whose walls scatter every phonon, it is 2.16 W/(m K), or 95% as much.", "At 600 K its phonons are strongly damped. Heat then also shifts their frequencies, which is left out, and can change the value by a third or more.", "A separate calculation of its harmonic spectrum, by frozen waves, found no imaginary mode at its own wavevectors.", "The remaining notes are on the crystal's structure and ground state.", "The crystal's relaxation began in space group P2_1/c with 18 atoms in the primitive cell, and ended within 0.03 Å of the higher symmetry of space group Pbam."]}, "run_times": {"this_property": ["Drawing of randomly displaced supercells: 1 s on 4 vCPUs (AMD EPYC).", "r²SCAN single point, 66 runs: from 7 s (54 atoms, 2×2×2 k-mesh) to 48 s (90 atoms, 4 k-points) on 16 vCPUs, summing to 23 min.", "r²SCAN single point, 16 runs: from 16 s (54 atoms, 4 k-points) to 44 s (90 atoms, 2 k-points) on 4 vCPUs, summing to 7.2 min.", "r²SCAN DFPT permittivity and Born charges with their ground state (18 atoms, 36 k-points, 360-point k-mesh for the field's response in a reduced basis): 4.6 min on 16 vCPUs (AMD EPYC).", "phono3py and FourPhonon, phonon Boltzmann transport with three-phonon scattering and randomly sampled four-phonon processes, after a fit of force constants to given forces (18 atoms, 385 three-phonon q-points): 2.9 min on 16 vCPUs (AMD EPYC).", "Together these used 8.6 vCPU-hours."]}}